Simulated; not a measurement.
{"what": "One Ar atom of 25 eV hits TiN(111), with a full layer of NH in the places of the next N, along the normal, as an ion from a plasma would", "aimed_at": "a point 0.1 Å from the highest Ti atom", "series": "Other records change one of the energy, the projectile, the angle, the aim and the surface.", "method": "Born–Oppenheimer dynamics on r²SCAN forces from plane-wave PAW DFT in VASP, at a cutoff of 400 eV, with the PAW files Ti_sv_GW, N_GW_new, H_GW, O_GW_new and Ar_GW, the Γ point, Gaussian smearing of 0.2 eV and no dipole correction. Our script moved the atoms by velocity Verlet, with a varying time step. The slab was relaxed in r²SCAN, to forces of 0.04 eV/Å, and starts at rest, with no thermal or zero-point motion. The Ar arrives as a neutral atom with 25 eV far from the surface, and stands for an ion that has been neutralised on its way in. The atoms at the slab's back are on weak springs, with friction and a mass of at least 16 daltons, so that they take up the shock as a deep solid would. Atoms over 5.1 Å to the side of the first contact have a weaker friction, which takes up what would have spread sideways, unless the projectile has touched them or they're off their sites. Spin-polarised states are tried as atoms come loose, but only for H and for those with two or more unpaired electrons when free, and not always for fast ones, which can be taken out from 1 Å beyond a bond's length. If a trial's state is lower, and the atom or group that gains the moment is loose, that gets the difference back as motion, having been pulled back by too high a state. Otherwise the difference is lost. Whatever comes clear of the slab is taken out of the cell, and its energy is corrected for the rest of its way by calculating it and the slab apart. The run ends 60 fs after the last atom had 1 eV or was on its way out, or at a limit of time or steps. It goes on for up to 510 fs after the hardest collision while a halogen, or a projectile heavier than He, is driven in and most of the energy is potential, since it may then rebound. This one first stopped at 268 fs, and was continued in case a displaced atom had been slow only at its turning point. If a bond has changed, an atom other than H is over 2 Å from its place, or the slab has gained or lost an atom, it's then relaxed with its back held, which is a sudden quench.", "surface": "The slab was cut from the bulk crystal, with 7 atomic layers, of which 4 are Ti. The lowest 3 are held at the bulk's places. A held layer of O covers its back. The full, ordered layer is an idealised ending. For this impact it was repeated sideways, to 1.75 times the area. The cell is Ti₈₄N₈₄O₂₁H₂₁, over 162 Å², and 10.4 Å thick. Here only 63 atoms count as its back, and the rest are free.", "known_errors": "This is one trajectory, and no yield or mean. The first collision changes smoothly with the aim and the energy, but what leaves and what damage stays can change wholly with a shift of a few tenths of an Å, as a real surface's vibrations would bring. The surface is undamaged, where one under a plasma is soon disordered. The electrons stay in their ground state, so an ion's neutralisation energy and any heating of the electrons are left out. Along the part of its path that lies no more than 1 Å outside the slab, Lindhard and Scharff's formula puts the projectile's loss to them at 1.4 eV (6% of its energy), which is only a rough guide for so slow an atom. The usual cells' sizes and frictions were tested with the learned potential NEP89 and a ZBL repulsion, on 780 impacts of Ar at 25 to 75 eV on 13 surfaces, against cells of about 800 to 1,500 atoms, which for the amorphous ones were wider but no deeper. The projectile's fate was the same in 97%, and the energy that it kept differed by a mean 0.4% of the impact's. Where either cell lost an atom off its top, both lost as many in about 70%. The counts of broken bonds differed by 28% of their mean. This sort of impact hasn't been checked against measurements.", "doubts": ["Some of these results are doubtful; see the notes after them."], "depths": "Depths count down from the host's top, which is the highest atom of its own elements in the slab at rest, outside any loose molecule, and are negative above that. Bonds are judged by distance.", "first_atoms_near_the_line_of_flight_in_r²SCAN": [{"atom": "H", "depth_Å": -1.02, "off_the_line_by_Å": 1.63, "bonded_to": "1 N", "its_shortest_bond_Å": 1.02, "Bader_charge_e": 0.48}, {"atom": "H", "depth_Å": -1.02, "off_the_line_by_Å": 1.75, "bonded_to": "1 N", "its_shortest_bond_Å": 1.02, "Bader_charge_e": 0.48}, {"atom": "H", "depth_Å": -1.02, "off_the_line_by_Å": 1.8, "bonded_to": "1 N", "its_shortest_bond_Å": 1.02, "Bader_charge_e": 0.48}, {"atom": "N", "depth_Å": 0.0, "off_the_line_by_Å": 1.63, "bonded_to": "3 Ti and 1 H", "its_shortest_bond_Å": 1.02, "Bader_charge_e": -1.54}], "outcome_in_r²SCAN": "The Ar is reflected, and keeps 3.46 eV (13.8% of its energy). Nothing else leaves within 544 fs. No bond is left broken or new.", "the_trajectory_in_r²SCAN": {"fs": 544, "steps": 372, "the_projectile's_greatest_depth_Å": -0.38, "its_closest_approaches_Å": {"H": 1.94, "N": 2.02, "Ti": 1.62}, "what_came_clear": [{"what": "Ar", "through": "the top", "clear_after_fs": 141, "kinetic_energy_far_away_eV": 3.46, "degrees_from_the_normal": 2, "turned_by_degrees": 178, "cost_of_the_rest_of_its_way_when_taken_out_eV": 0.06}], "greatest_kinetic_energy_of_one_of_the_slab's_atoms_eV": {"Ti": {"in_the_trajectory": 8.93, "from_a_head-on_collision_of_two_free_atoms": 24.8}, "N": {"in_the_trajectory": 1.29, "from_a_head-on_collision_of_two_free_atoms": 19.22}, "H": {"in_the_trajectory": 0.68, "from_a_head-on_collision_of_two_free_atoms": 2.4}}, "where_the_energy_is_at_the_end_eV": {"the_motion_of_all_that_left": 3.46, "the_motion_of_all_that_stayed": 3.29, "potential_energy": 5.19, "taken_up_by_friction": 12.06, "lost_by_the_total's_error": 1.0}, "some_steps": {"columns": ["fs", "the projectile's depth, Å", "its kinetic energy, eV", "its nearest atom, Å", "the slab's kinetic energy, eV", "the potential energy, eV"], "rows": [[1.2, -3.54, 25.03, "H 3.00", 0.0, -0.03], [7.1, -2.89, 24.94, "H 2.49", 0.0, 0.04], [13.0, -2.24, 24.24, "H 2.07", 0.02, 0.72], [19.0, -1.61, 21.54, "H 1.95", 0.37, 3.08], [26.6, -0.89, 14.42, "Ti 1.98", 1.89, 8.69], [33.9, -0.44, 2.29, "Ti 1.62", 5.74, 17.07], [45.9, -0.51, 1.27, "H 2.28", 11.39, 12.4], [66.9, -1.14, 2.41, "H 2.58", 5.43, 17.19], [83.4, -1.74, 2.99, "H 2.71", 6.41, 15.43], [99.9, -2.38, 3.25, "H 2.58", 5.66, 15.77], [114.9, -2.98, 3.42, "H 2.53", 8.29, 12.61], [129.9, -3.6, 3.53, "H 2.79", 10.62, 9.68], [170.0, null, null, null, 11.18, 7.91], [533.7, null, null, null, 4.1, 4.56]]}}, "the_hardest_collision": {"about": "The step with the greatest force on the projectile, before anything had left. Its potential energy counts from the slab at rest and the projectile far away, and is a single point in each method on r²SCAN's structures. ", "fs": 33.9, "depth_Å": -0.44, "nearest_atom": "Ti", "distance_Å": 1.62, "r²SCAN_force_eV_per_Å": 39.2, "the_projectile's_kinetic_energy_eV": 2.29, "potential_energy_eV": {"r²SCAN": 17.07, "r²SCAN+rVV10": 16.83, "PBEsol": 15.87, "RPBE": 17.88}, "the_methods'_spread": "2.01 eV, which is 8% of the impact's energy"}, "starting_structure": {"about": "36 atoms at and beneath the first contact, relaxed in r²SCAN. All places are in Cartesian Å, with x and y from the aim, and z from the host's top. The line of flight crosses x = y = 0 at z = -1.07.", "cell": [[12.934, -4.481, 0.0], [10.347, 8.961, 0.0], [0.0, 0.0, 24.4]], "atoms": ["H 1.63 -0.03 1.02", "H -0.96 1.46 1.02", "H -0.96 -1.53 1.02", "H 1.63 2.95 1.02", "H 1.63 -3.02 1.02", "H -3.54 -0.03 1.02", "N 1.63 -0.03 0.00", "N -0.96 1.46 0.00", "N -0.96 -1.53 0.00", "N 1.63 2.95 0.00", "N 1.63 -3.02 0.00", "N -3.54 -0.03 0.00", "N 4.22 1.46 0.00", "N 4.22 -1.53 0.00", "N -0.96 4.45 0.00", "N -3.54 2.95 0.00", "N -0.96 -4.51 0.00", "Ti -0.09 -0.03 -1.07", "Ti 2.49 1.46 -1.07", "Ti 2.49 -1.53 -1.07", "Ti -0.09 2.95 -1.07", "Ti -0.09 -3.02 -1.07", "Ti -2.68 1.46 -1.07", "Ti -2.68 -1.53 -1.07", "N 0.77 1.46 -2.31", "N 0.77 -1.53 -2.31", "N -1.82 -0.03 -2.31", "N 3.35 -0.03 -2.31", "N -1.82 2.95 -2.31", "N -1.82 -3.02 -2.31", "Ti 1.63 -0.03 -3.52", "Ti -0.96 1.46 -3.52", "Ti -0.96 -1.53 -3.52", "Ti 1.63 2.95 -3.52", "Ti 1.63 -3.02 -3.52", "N -0.09 -0.03 -4.76"]}, "notes_on_the_results": {"doubts": ["The total energy fell by up to 1.00 eV (4% of the impact's energy)."]}, "run_times": ["r²SCAN relaxation in VASP (210 atoms): 7,423 s on 32 vCPUs (AMD EPYC).", "single points of a free atom or molecule in VASP, in several spin states (r²SCAN) (1 atoms): 32 s on 16 vCPUs (AMD EPYC).", "a leg of a r²SCAN trajectory in VASP, 9 runs (211 atoms): 3,013 to 12,523 s each on 32 vCPUs (AMD EPYC, Intel Xeon).", "r²SCAN relaxation in VASP, after an impact (210 atoms): 12,116 s on 32 vCPUs (AMD EPYC).", "single points in VASP (r²SCAN, r²SCAN+rVV10, PBEsol, RPBE), 2 runs (210 to 211 atoms): 1,468 to 1,490 s each on 32 vCPUs (AMD EPYC).", "single points of a free atom or molecule in VASP, in several spin states (r²SCAN, r²SCAN+rVV10, PBEsol, RPBE) (1 atoms): 54 s on 16 vCPUs (AMD EPYC).", "r²SCAN single point in VASP, with Bader's charges by critic2 (210 atoms): 1,642 s on 32 vCPUs (AMD EPYC)."]}